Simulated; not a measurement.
{"formula": "LaGdPI2", "space_group": "P3m1", "property": "band gap", "method": {"name": "HSE06, without phonons or spin–orbit coupling", "program": "dft", "known_error": "In our tests HSE06 left no gap in two magnets that are measured to have one of about 1 eV or more."}, "notes": ["The calculation keeps the crystal's symmetry, so it could miss a gap that needs orbitals or charges to order, or atoms to pair.", "The remaining notes are on the crystal's structure and ground state.", "A non-collinear magnetic order, of which none was calculated, may be lower.", "Without a U, r²SCAN+rVV10 can turn an insulating oxide or halide with moments into a metal."], "caution": "The crystal's structure or ground state is in some doubt; see the notes after the results.", "values": {"band_gap_eV": 0.0}, "structure": {"cell": {"a": 4.216, "c": 10.785}, "sites": [["La", "1a", 0, 0, 0], ["Gd", "1b", "1/3", "2/3", 0.2906], ["P", "1c", "2/3", "1/3", 0.1549], ["I", "1a", 0, 0, 0.4779], ["I", "1b", "1/3", "2/3", 0.798]], "relaxed_in": "r²SCAN+rVV10", "starting_structure": "a calculated one from the Open Quantum Materials Database"}, "ground_state": {"method": "r²SCAN+rVV10", "program": "dft", "energy_above_hull_meV_per_atom": 7, "band_gap_eV": 0.0, "band_gap_with_spin_orbit_eV": 0.0, "magnetic_order": "antiferromagnetic"}, "notes_on_the_results": {"notes": ["The remaining notes are on the crystal's structure and ground state.", "r²SCAN+rVV10 can choose the wrong magnetic order in a metal."]}, "run_times": {"this_property": ["HSE06 single point with band energies, 2 runs (20 atoms, 24 k-points, bands at 10 k-points, spin-polarised): 8.0 to 9.3 min each on 32 vCPUs (Intel Xeon).", "PBEsol+U single point, 2 runs (20 atoms, 6 k-points, spin-polarised): 40 to 45 s each on 4 vCPUs (Intel Xeon).", "PBEsol+U search for the lowest filling of the orbitals (20 atoms, 6 k-points, spin-polarised, light settings): 6.2 min on 4 vCPUs (Intel Xeon).", "Together these used 9.7 vCPU-hours."]}}